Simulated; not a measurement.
{"formula": "GaP", "space_group": "F-43m", "property": "a dopant's or impurity's charge states, levels and formation energy", "of": {"defect": "Y on Ga's site"}, "series": ["Guests on Ga's site in GaP (F-43m)", "Y on Ga's site in different crystals"], "results": {"r²SCAN": {"method": {"name": "r²SCAN supercell at one k-point, searched from several starting structures in PBEsol, corrected for its size, and set against HSE06's band edges", "program": "VASP 6.6.1 for the supercells and the alignment of the band edges, and our DFT code for the host's permittivities, gap in HSE06 and competing phases, with our own scripts for the search, the relaxations and the size correction", "known_error": "As it's run here, against 16 measured levels of s and p elements on a site (12 in Si or Ge), this method was 0.09 eV off on average, or 7% of the gap (34% at worst), where guessing mid-gap is 31% off. That passed our mark. It gave no value for 2 more. The tests of the method as it's run here weren't blind: the calculation, and our rules for which values count, were refined after results on those cases had been seen, though nothing was fitted to them. Formation energies were checked only for 8 interstitial 3d metals in Si, and were 0.43 eV (16%) from measured ones on average, and mostly too low.", "formation_energies": "They are VASP's, and aren't shifted to our DFT code's, since no repeat in that code gave one. Only one of the host's elements is set by our DFT code's formation energy of the host. VASP's PAW files here are lighter, and on 247 binary compounds such files' formation energies differed from our DFT code's by 2% on average, but by up to 0.6 eV an ion in oxides."}, "values": {"stable_charges": null, "transition_levels": null, "formation_energy_with_fermi_level_at_valence_band_top_eV": null, "formation_energy_with_fermi_level_in_mid_gap_eV": null}}, "HSE06": {"method": {"name": "HSE06 supercell at one k-point, with the atoms relaxed from where r²SCAN left them after a search in PBEsol, and corrected for its size", "program": "Our DFT code, after the semilocal runs in VASP 6.6.1, with our own scripts for the search, the relaxations and the size correction", "known_error": "As it's run here, against 18 measured levels of s and p elements on a site (13 in Si or Ge), this method was 0.08 eV off on average, or 9% of the gap (36% at worst), and mostly too high, where guessing mid-gap is 32% off. That passed our mark. The tests of the method as it's run here weren't blind: the calculation, and our rules for which values count, were refined after results on those cases had been seen, though nothing was fitted to them."}, "values": {"stable_charges": null, "transition_levels": null}}, "DD-RSH-CAM": {"method": {"name": "DD-RSH-CAM supercell at one k-point, with the atoms relaxed from where r²SCAN left them after a search in PBEsol, and corrected for its size", "program": "Our DFT code, after the semilocal runs in VASP 6.6.1, with our own scripts for the search, the relaxations and the size correction", "known_error": "As it's run here, against 16 measured levels of s and p elements on a site (13 in Si or Ge), this method was 0.10 eV off on average, or 10% of the gap (42% at worst), and mostly too high, where guessing mid-gap is 31% off. That passed our mark. It gave no value for 2 more. The tests of the method as it's run here weren't blind: the calculation, and our rules for which values count, were refined after results on those cases had been seen, though nothing was fitted to them."}, "values": {"stable_charges": null, "transition_levels": null}}}, "explaining_quantities": {"about": "These are for the first supercell, and the charges that came out stable, except those whose energy is only an estimate. Each functional relaxes from the last one's structure, and stops once it's predicted to gain under 8 meV more (16 in r²SCAN, after its first step), so distances may be a few hundredths of an Å off its own minimum, or still the last one's. One k-point can split bonds that should be equal, by as much as 6% for a soft centre in a narrow gap, and so a splitting of that size doesn't show a real distortion. A guest's move off its site may be false too. Orbitals are Kohn–Sham ones at the supercell's one k-point, which misses the band edges, and count from that functional's own valence-band top with no correction for the cell's charge, so they aren't transition levels. The nearest atoms needn't all be bonded.", "host_band_edges_on_r²SCAN's_structure_with_the_mean_potentials_aligned": {"r²SCAN": {"valence_band_top_eV": 0.0, "conduction_band_bottom_eV": 1.85}, "HSE06": {"valence_band_top_eV": -0.25, "conduction_band_bottom_eV": 2.01}}, "r²SCAN": {"moments_and_shares": "within VASP's atomic spheres", "nearest_atoms_of_the_replaced_atom_Å": {"P": [2.36, 2.36, 2.36, 2.36]}, "by_charge": {"0": {"is_settled": false, "nearest_atoms_Å": {"P": [2.6, 2.6, 2.63, 2.67]}, "largest_move_of_a_host_atom_Å": 0.37, "the_cell's_moment_μB": 0, "highest_filled_orbital": {"eV": -0.1, "percent_on_the_guest": 11}, "lowest_empty_orbital": {"eV": 2.2, "percent_on_the_guest": 13}}}}, "HSE06": {"moments_and_shares": "Hirshfeld's and Voronoi's, in our DFT code", "nearest_atoms_of_the_replaced_atom_Å": {"P": [2.36, 2.36, 2.36, 2.36]}, "by_charge": {"0": {"is_settled": false, "nearest_atoms_Å": {"P": [2.58, 2.58, 2.62, 2.64]}, "largest_move_of_a_host_atom_Å": 0.34, "the_cell's_moment_μB": 0, "highest_filled_orbital": {"eV": -0.19, "percent_on_the_guest": 5}, "lowest_empty_orbital": {"eV": 2.63, "percent_on_the_guest": 5}}}}, "DD-RSH-CAM": {"moments_and_shares": "Hirshfeld's and Voronoi's, in our DFT code", "nearest_atoms_of_the_replaced_atom_Å": {"P": [2.36, 2.36, 2.36, 2.36]}, "by_charge": {"+1": {"is_settled": false, "nearest_atoms_Å": {"P": [2.6, 2.6, 2.64, 2.67]}, "guest_off_its_site_Å": 0.6, "largest_move_of_a_host_atom_Å": 0.53, "the_cell's_moment_μB": 1, "moment_on_the_guest_μB": 0.11, "highest_filled_orbital": {"eV": -0.15, "percent_on_the_guest": 4}, "lowest_empty_orbital": {"eV": 0.63, "percent_on_the_guest": 10}}, "0": {"is_settled": false, "nearest_atoms_Å": {"P": [2.57, 2.58, 2.61, 2.64]}, "largest_move_of_a_host_atom_Å": 0.34, "the_cell's_moment_μB": 0, "highest_filled_orbital": {"eV": -0.17, "percent_on_the_guest": 5}, "lowest_empty_orbital": {"eV": 2.69, "percent_on_the_guest": 5}}}}}, "structure": {"host": {"relaxed_in": "r²SCAN", "relaxed_by": "our DFT code", "cell": {"a": 5.452}, "sites": [["Ga", "4a", 0, 0, 0], ["P", "4c", 0.25, 0.25, 0.25]], "starting_structure": "a measured one from the Crystallography Open Database"}, "defect_in_r²SCAN": {"supercell_vectors_Å": [[-8.178, 0.0, 8.178], [0.0, 8.178, 8.178], [-8.178, 8.178, 0.0]], "the_16_nearest_atoms_from_the_guest_by_charge_Å": {"0, not settled": [["P", 1.52, -1.33, -1.63], ["P", -1.64, -1.33, 1.52], ["P", 1.41, 1.72, 1.4], ["P", -1.47, 1.67, -1.47], ["Ga", 2.73, -2.54, -0.06], ["Ga", -0.06, -2.54, 2.73], ["Ga", -0.06, -2.54, -2.84], ["Ga", -2.84, -2.54, -0.06], ["Ga", 2.7, 0.26, 2.7], ["Ga", 2.71, 0.26, -2.83], ["Ga", -2.83, 0.26, 2.71], ["Ga", -2.78, 0.24, -2.78], ["Ga", -0.06, 2.98, 2.68], ["Ga", 2.68, 2.98, -0.06], ["Ga", -0.05, 2.96, -2.78], ["Ga", -2.78, 2.97, -0.05]]}}}, "notes": {"on all the methods": ["Charges from +2 to −4 were calculated, in a supercell of 54 atoms whose images lie 11.6 Å apart. There, at one mean-value k-point, away from Γ, VASP relaxed 28 defect structures with PBEsol, and then, with r²SCAN, the best at each charge that the defect held. A relaxation stops, often at its first step in the second functional, once it is predicted to gain under 4 meV more in the first or 8 meV in the second (16 after its first step), and that gain is counted. One that runs out of steps may have up to 50 meV left. The size correction (after Kumagai and Oba) uses a static permittivity of 11.4.", "An electron that might trap itself beside it wasn't sought.", "Only the nearest neighbours are listed, so longer bonds may be left out.", "Every value leaves out spin–orbit coupling, which in r²SCAN narrows the host's gap by 0.03 eV (1%).", "The host was relaxed with its symmetry kept. On a coarser k-mesh that both codes took, VASP's gap with the supercell's PAW files differs from our DFT code's in HSE06 by +0.000 eV (+0.0%), and in DD-RSH-CAM by +0.011 eV (+0.5%).", "DD-RSH-CAM's share of exact exchange comes from the electronic permittivity in r²SCAN, and wasn't made self-consistent. Fitted to the screening in the random-phase approximation on r²SCAN's bands, its inverse range is 1.25 Å⁻¹.", "The search can miss a lower structure. In the quickest 59 settled defects of a random sample, twelve further random starting structures at each charge that they held lowered the least energy at some Fermi level by over 0.1 eV in 8, in r²SCAN's first supercell, and by up to 1.3 eV (26% of that gap). This record's search had no such random structures.", "To scale any error here, 0.1 eV is 4.4% of this crystal's gap in HSE06. The tests and other runs of ours that the methods' notes cite mostly used earlier builds of the programs."], "on r²SCAN": ["The band edges are HSE06's, by our DFT code, 2.3 eV apart, with the top placed by VASP. Aligned by the mean electrostatic potential, HSE06's valence-band top lies 0.25 eV below r²SCAN's, and its conduction-band bottom 0.16 eV above r²SCAN's, whose gap is 1.85 eV with the supercell's settings. Unless it is said below, a deep level stays put while those edges move, so its depth changes by that edge's shift.", "The defect's levels aren't settled, since the search for a trapped hole found, as its lowest, one that has at most a quarter of its orbital on any one atom, and whose depth this method can't give.", "What follows is what came out all the same, and none of it is settled. The states that are counted give no level in the gap.", "At a charge of 0, it has 4 P at 2.60 to 2.67 Å, where Ga had 4 P at 2.36 Å, and lies 0.3 Å off the site.", "At a charge of +2 it can rearrange, but the best such structure that was found misses being stable by 0.53 eV where it comes nearest: it has 4 P at 2.65 to 2.77 Å, where Ga had 4 P at 2.36 Å, and lies 0.9 Å off the site.", "Formation energy, not settled: 2.61 eV with the Fermi level in mid-gap (2.61 eV at the valence-band top and 2.61 eV at the conduction-band bottom), under the conditions of growth that favour the defect most, with chemical potentials, counted from the elements at 0 K, of −3.71 eV for Y and −1.00 eV for Ga, in equilibrium with solid YP from the Materials Project.", "These further numbers aren't settled. At a charge of +1 the search for a trapped hole found one that is bound by 0.04 eV, but only 22% of it lies on its leading atom. The distortion that traps the hole costs 0.30 eV, so that its light would peak at 1.92 eV.", "The chemical potentials rest on energies at 0 K in r²SCAN, by our DFT code, of the elements, the host and any competing phases, each relaxed within its symmetry and searched for lower magnetic states in small cells. Those phases were picked from lists of known and predicted crystals by earlier calculations and learned potentials' estimates, so one may have been missed. Unmeasured cells that seem to be only the host with a little of the guest weren't counted.", "The formation energy depends only on the difference between the two chemical potentials, and other pairs may give the same."], "on HSE06": ["The defect's levels aren't settled, since the search for a trapped hole found, as its lowest, one that has at most a quarter of its orbital on any one atom, and whose depth this method can't give. What follows is what came out all the same, and none of it is settled.", "Our DFT code then relaxed the perfect cell and six of the defect's structures in HSE06, on the same lattice. The perfect cell's atoms hardly moved. The valence-band top is the perfect cell's highest level, moved by HSE06's step from its k-point to the true top, and the gap of 2.3 eV is HSE06's by our DFT code.", "At each structure's end our DFT code searched for a lower electronic state, with the net spin free. The atoms were held in that search, so it can miss a state that is lower only once they have moved. For the states that count it found none more than 0.03 eV lower.", "The states that are counted give no level in the gap.", "Counting from the valence-band top, the study from r²SCAN's energies, in the same gap, has no level in the gap.", "At a charge of 0, it has 4 P at 2.58 to 2.64 Å, where Ga had 4 P at 2.36 Å.", "At a charge of +2 it can rearrange, but the best such structure that was found misses being stable by 0.25 eV where it comes nearest: it has 4 P at 2.66 to 2.75 Å, where Ga had 4 P at 2.36 Å, and lies 0.9 Å off the site.", "The defect's own relaxation in HSE06 gained 0.02 eV at +2, 0.01 eV at +1, 0.01 eV at 0, 0.01 eV at −2, 0.01 eV at −3 and 0.01 eV at −4."], "on DD-RSH-CAM": ["The defect's levels aren't settled, since the search for a trapped hole found, as its lowest, one that has at most a quarter of its orbital on any one atom, and whose depth this method can't give. What follows is what came out all the same, and none of it is settled.", "Our DFT code then relaxed the perfect cell and six of the defect's structures in DD-RSH-CAM, on the same lattice. The perfect cell's atoms hardly moved. The valence-band top is the perfect cell's highest level, moved by DD-RSH-CAM's step from its k-point to the true top, and the gap of 2.3 eV is DD-RSH-CAM's by our DFT code. DD-RSH-CAM's share of exact exchange falls from 100% at short range to 11% at long range, which is the inverse of the crystal's electronic permittivity, and is half way between at 0.4 Å.", "At each structure's end our DFT code searched for a lower electronic state, with the net spin free. The atoms were held in that search, so it can miss a state that is lower only once they have moved. For the states that count it found none more than 0.03 eV lower.", "As the Fermi level rises through the gap, the defect's charge goes from +1 to 0. (+1/0) lies 0.06 eV above the valence-band top and 2.25 eV below the conduction-band bottom.", "Counting from the valence-band top, the study from r²SCAN's energies, in HSE06's gap of 2.3 eV, has no level in the gap.", "At a charge of 0, it has 4 P at 2.57 to 2.64 Å, where Ga had 4 P at 2.36 Å. At a charge of +1, with one unpaired electron and 62% of the atoms' spin on three P and one Y, it has 4 P at 2.60 to 2.67 Å, where Ga had 4 P at 2.36 Å, and lies 0.6 Å off the site.", "The defect's own relaxation in DD-RSH-CAM gained 0.05 eV at +2, 0.02 eV at +1, 0.02 eV at 0, 0.02 eV at −2, 0.03 eV at −3 and 0.02 eV at −4. At a charge of +1 a carrier has a wide orbital, which in so small a cell gains up to 0.19 eV too much by exchange with itself, so it may be bound that much less."]}, "run_times": ["HSE06 single point, with a search for lower states, in our DFT code (54 atoms): 87 s on 8 vCPUs (AMD EPYC).", "HSE06 relaxation, with a search for lower states, in our DFT code, 7 runs (54 atoms): 44 to 654 s each on 8 vCPUs (AMD EPYC, Intel Xeon).", "HSE06 band edges of the host in our DFT code (2 atoms): 6 s on 16 vCPUs (AMD EPYC).", "DD-RSH-CAM single point, with a search for lower states, in our DFT code (54 atoms): 125 s on 8 vCPUs (AMD EPYC).", "DD-RSH-CAM relaxation, with a search for lower states, in our DFT code, 7 runs (54 atoms): 57 to 711 s each on 8 vCPUs (AMD EPYC, Intel Xeon).", "DD-RSH-CAM band edges of the host in our DFT code (2 atoms): 6 s on 16 vCPUs (AMD EPYC)."]}